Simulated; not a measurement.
{"formula": "Sr6Sb2ON", "space_group": "Fm-3m", "property": "orbital make-up of the electronic states", "method": {"name": "r²SCAN+rVV10, with Löwdin's projections of the states", "program": "our DFT code", "known_error": "In our tests on 61 crystals, our DFT code and VASP agreed within 0.05 eV on a centre and 1 point on a share nine times in ten, but another choice of orbitals often changes a share by 10 to 60% of itself, and typically moves a centre by 0.1 eV, or by 0.3 for an early metal's d and 0.7 for a metal's p."}, "notes": ["Our DFT code projects the states on free atoms' orbitals, made orthogonal by Löwdin's method, and our own script averages over energy, so counts and shares are approximate.", "A shell's centre is the mean energy of the middle 80% of its filled states, over all its element's atoms, and its marks are the means around their 10% and 90% points. Its count includes its share of the bonds, so a formally empty shell has one too.", "What a shell has below the lowest energy that is counted, as in the 2s bands of N, O and F, is left out, so its count can be short.", "Energies are from the Fermi level, and states are counted down to −12 eV, or −17 for Sb 5s. A shell may have gaps between its marks, so its centre is a mean and needn't be a level. Weight in a distant band can pull a mark far out, and the centre too.", "Densities of states are of both spins, and are converged to about 5%, except beside narrow peaks and in dips. Those at the Fermi level are averaged over about 0.1 eV, so beside a steep edge they take in its tail.", "The rest of the states lies in shells that aren't named, such as most elements' outer s, or in no orbital, as between the atoms. Most metals' empty p shells aren't projected on, so their neighbours' counts and shares take in part of that weight.", "The empty d shell of Sr is projected on for the shares, and not for the counts.", "The d shell of Sr is wide enough to take in part of the neighbours' states, so its weight at the Fermi level can be too high.", "These states are calculated without spin–orbit coupling, which would split Sb 5p."], "structure": {"cell": {"a": 10.231}, "sites": [["Sr", "24e", 0.2517, 0, 0], ["Sb", "8c", 0.25, 0.25, 0.25], ["O", "4a", 0, 0, 0], ["N", "4b", 0.5, 0.5, 0.5]], "relaxed_in": "r²SCAN+rVV10", "starting_structure": "a calculated one from the Alexandria database"}, "values": {"filled_shells": {"Sb 5s": {"electrons_per_atom": 1.8, "centre_eV": -10.11, "lower_mark_eV": -10.3, "upper_mark_eV": -10.0}, "Sb 5p": {"electrons_per_atom": 4.9, "centre_eV": -3.32, "lower_mark_eV": -4.1, "upper_mark_eV": -2.8}, "O 2p": {"electrons_per_atom": 5.4, "centre_eV": -5.25, "lower_mark_eV": -5.4, "upper_mark_eV": -4.4}, "N 2p": {"electrons_per_atom": 4.9, "centre_eV": -2.94, "lower_mark_eV": -3.7, "upper_mark_eV": -2.8}}, "states_at_the_fermi_level_per_eV_per_atom": 0.22, "mean_states_per_eV_per_atom_in_ranges_from_the_fermi_level": {"−1.5 to 0 eV": 0.067, "−0.3 to 0 eV": 0.17, "0 to 0.3 eV": 0.35, "0 to 1.5 eV": 0.83}, "shares_at_the_fermi_level_percent": {"Sr 4d": 85, "Sb 5p": 4, "Sb 5s": 1, "the rest": 9}, "states_at_the_fermi_level_per_eV_per_atom_of_its_element": {"Sr 4d": 0.31, "Sb 5s": 0.013, "Sb 5p": 0.042, "O 2p": 0.005, "N 2p": 0.006}}, "ground_state": {"method": "r²SCAN+rVV10", "program": "our DFT code", "energy_above_hull_meV_per_atom": 35, "magnetic_order": "none"}, "notes_on_the_results": {"notes": ["Within 1.5 eV of the Fermi level the density of states, per eV and atom and averaged over about 0.1 eV, is highest (1.22) at +1.05 eV. Unaveraged, it is under 0.002, as in a gap or a very light band, from about −2.16 to −1.01 eV."]}, "run_times": {"this_property": ["Our DFT code, r²SCAN+rVV10 single point with density of states, 2 runs (10 atoms, 6×6×6 k-mesh, 11×11×11 k-mesh for the density of states): 13 s each on 16 vCPUs (AMD EPYC).", "Of these, the runs added for the analysis of the shells (methods run: r²SCAN+rVV10) used 3.5 vCPU-minutes.", "Of these, the runs added for the analysis of the Fermi level (methods run: r²SCAN+rVV10) used 3.5 vCPU-minutes.", "A calculation may also rest on runs that weren't added for it."]}}